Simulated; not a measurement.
{"formula": "La2Sc2BiSb", "space_group": "I4mm", "property": "magnetic moments under pressure", "method": {"name": "r²SCAN+rVV10, from cells of slightly less and more volume with the shape and atoms relaxed, at 0 K", "program": "dft", "known_error": "In our tests of r²SCAN on three strongly magnetic metals, the net moment's fall with pressure was within 12% of the measured one in two of them, but three times too small in YFe₂, and in 29 crystals whose d ln m/d ln V was 1 or more, another meta-GGA found no magnetic order in half, and typically differed by a factor of two in the rest."}, "notes": ["The values leave out spin–orbit coupling.", "The remaining notes are on the crystal's structure and ground state.", "r²SCAN+rVV10 can give a metal moments that are too large, or that the real one lacks, and can choose the wrong order."], "structure": {"cell": {"a": 4.513, "c": 17.247}, "sites": [["La", "2a", 0, 0, 0], ["La", "2a", 0, 0, 0.3534], ["Sc", "4b", 0, 0.5, 0.1727], ["Bi", "2a", 0, 0, 0.7981], ["Sb", "2a", 0, 0, 0.5525]], "relaxed_in": "r²SCAN+rVV10", "starting_structure": "a calculated one from the Open Quantum Materials Database"}, "values": {"log_moment_slope_with_log_volume": 0.44, "hydrostatic_bulk_modulus_GPa": 62.0}, "ground_state": {"method": "r²SCAN+rVV10", "program": "dft", "energy_above_hull_meV_per_atom": 7, "magnetic_order": "ferromagnetic"}, "notes_on_the_results": {"notes": ["With 2% less and more volume (steps of 0.02 in ln V), and the shape and atoms relaxed, in the same magnetic order, the pressure changes by +1.29 and −1.19 GPa, which is a bulk modulus of 62.0 GPa. Each 1% of volume changes a by 0.34% and c by 0.32%.", "The integral of the spin density's size, which is 0.64 μB per atom, changes by −0.91% when squeezed and by +0.85% when stretched, so d ln m/d ln V is 0.44. The net moment changes by −0.025 and +0.023 μB per formula unit."]}, "run_times": {"this_property": ["r²SCAN+rVV10 relaxation in a fixed cell, 5 runs (6 atoms, 512 k-points, spin-polarised): from 26 s (1 step) to 42 s (4 steps) on 16 vCPUs (AMD EPYC), summing to 2.8 min."]}}